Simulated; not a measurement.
{"formula": "CaTiRh", "space_group": "P4/nmm", "property": "orbital make-up of the electronic states", "method": {"name": "r²SCAN, with Löwdin's projections of the states", "program": "our DFT code", "known_error": "In our tests on 61 crystals, our DFT code and VASP agreed within 0.05 eV on a centre and 1 point on a share nine times in ten, but another choice of orbitals often changes a share by 10 to 60% of itself, and typically moves a centre by 0.1 eV, or by 0.3 for an early metal's d and 0.7 for a metal's p."}, "notes": ["Our DFT code projects the states on free atoms' orbitals, made orthogonal by Löwdin's method, and our own script averages over energy, so counts and shares are approximate.", "A shell's centre is the mean energy of the middle 80% of its filled states, over all its element's atoms, and its marks are the means around their 10% and 90% points. Its count includes its share of the bonds, so a formally empty shell has one too.", "Energies are from the Fermi level, and states are counted down to −12 eV, or −17 for Ti 3d. A shell may have gaps between its marks, so its centre is a mean and needn't be a level. Weight in a distant band can pull a mark far out, and the centre too.", "Densities of states are of both spins, and are converged to about 5%, except beside narrow peaks and in dips. Those at the Fermi level are averaged over about 0.1 eV, so beside a steep edge they take in its tail.", "The rest of the states lies in shells that aren't named, such as most elements' outer s, or in no orbital, as between the atoms. Most metals' empty p shells aren't projected on, so their neighbours' counts and shares take in part of that weight.", "The empty d shell of Ca is projected on for the shares, and not for the counts.", "The d shell of Ca is wide enough to take in part of the neighbours' states, so its weight at the Fermi level can be too high."], "structure": {"origin_choice": 2, "cell": {"a": 4.283, "c": 7.281}, "sites": [["Ca", "2c", 0.25, 0.25, 0.3529], ["Ti", "2a", 0.75, 0.25, 0], ["Rh", "2c", 0.25, 0.25, 0.8202]], "relaxed_in": "r²SCAN", "starting_structure": "a calculated one from the Alexandria database"}, "values": {"filled_shells": {"Ti 3d": {"electrons_per_atom": 2.9, "centre_eV": -2.15, "lower_mark_eV": -3.7, "upper_mark_eV": -0.2}, "Rh 4d": {"electrons_per_atom": 8.5, "centre_eV": -3.01, "lower_mark_eV": -3.7, "upper_mark_eV": -2.2}}, "states_at_the_fermi_level_per_eV_per_atom": 1.2, "mean_states_per_eV_per_atom_in_ranges_from_the_fermi_level": {"−1.5 to 0 eV": 0.63, "−0.3 to 0 eV": 0.99, "0 to 0.3 eV": 1.07, "0 to 1.5 eV": 1.08}, "shares_at_the_fermi_level_percent": {"Ti 3d": 54, "Ca 3d": 15, "Rh 4d": 9, "the rest": 21}, "states_at_the_fermi_level_per_eV_per_atom_of_its_element": {"Ca 3d": 0.55, "Ti 3d": 1.94, "Rh 4d": 0.34}}, "ground_state": {"method": "r²SCAN", "program": "our DFT code", "energy_above_hull_meV_per_atom": 37, "magnetic_order": "none"}, "notes_on_the_results": {"notes": ["Within 1.5 eV of the Fermi level the density of states, per eV and atom and averaged over about 0.1 eV, is highest (2.15) at +1.25 eV. Within 1.5 eV of the Fermi level it is lowest (0.28) at the lower end of that range."]}, "run_times": {"this_property": ["Our DFT code, r²SCAN single point with density of states, 2 runs (6 atoms, 320 k-points, 2,025-point k-mesh for the density of states): 30 to 34 s each on 4 vCPUs (AMD EPYC).", "Of these, the runs added for the analysis of the shells (methods run: r²SCAN) used 2.0 vCPU-minutes.", "Of these, the runs added for the analysis of the Fermi level (methods run: r²SCAN) used 2.3 vCPU-minutes.", "A calculation may also rest on runs that weren't added for it."]}}